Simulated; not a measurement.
{"formula": "V5S6", "space_group": "P-31c", "property": "band gap", "method": {"name": "HSE06, without phonons or spin–orbit coupling", "program": "dft", "known_error": "In our tests on 44 magnetic insulators of 3d metals, HSE06 missed the measured gap, mostly an edge of absorption, by 0.7 eV on average, and was usually too wide."}, "notes": ["The least direct gap is taken within one spin.", "HSE06's band edges were sought on its k-mesh, at points where the ground state's bands lie at or near their edges, and where its own levels pointed to a narrower gap. So a place that symmetry doesn't fix is usually taken from those bands, and is only rough.", "HSE06 can open a false gap in a magnetic chalcogenide, pnictide or intermetallic compound of V, Cr, Fe, Co or Ni that is really a metal, or make a real gap far too wide: in one of our tests three times the measured one.", "Coordinates of k are in the reciprocal axes of the conventional cell.", "The remaining notes are on the crystal's structure and ground state.", "A non-collinear magnetic order, of which none was calculated, may be lower.", "Without a U, r²SCAN can turn an insulating sulfide or selenide with moments into a metal, as r²SCAN did GaV₄S₈ in our tests, though most such metals had no gap in HSE06 either.", "r²SCAN can give a metal moments that are too large, or that the real one lacks, and can choose the wrong order.", "r²SCAN's large moments on V made several metals' volumes over 5% too large in our tests."], "caution": "The crystal's structure or ground state is in some doubt; see the notes after the results.", "structure": {"cell": {"a": 5.998, "c": 11.537}, "sites": [["V", "2a", 0, 0, 0.25], ["V", "2b", 0, 0, 0], ["V", "2c", "1/3", "2/3", 0.25], ["V", "4f", "1/3", "2/3", 0.5058], ["S", "12i", 0.0041, 0.336, 0.124]], "relaxed_in": "r²SCAN", "starting_structure": "a guess, made by putting other elements into another crystal's structure, and relaxing or resizing it with learned potentials"}, "values": {"band_gap_eV": 0.44, "gap_type": "indirect", "valence_top_at": "near k = (0.33, 0.33, 0.17)", "conduction_bottom_at": "A", "least_direct_gap_eV": 0.72, "least_direct_gap_at": "A"}, "ground_state": {"method": "r²SCAN", "program": "dft", "energy_above_hull_meV_per_atom": 0, "band_gap_eV": 0.0, "magnetic_order": "ferrimagnetic", "kind_of_order_is_decided_in_this_method": false}, "notes_on_the_results": {"notes": ["Both edges belong to the majority spin.", "The remaining notes are on the crystal's structure and ground state.", "The magnetic order is undecided, since the lowest states are too close to rank with confidence.", "In its magnetic order, a distortion shifts atoms by up to 0.01 Å, which is averaged out in the structure that is given."]}, "run_times": {"this_property": ["HSE06 single point with band energies, 2 runs (22 atoms, 48 k-points, spin-polarised): 2.6 min (bands at 3 k-points) and 3.8 min (bands at 9 k-points) on 16 vCPUs (AMD EPYC).", "PBEsol+U single point, 6 runs (22 atoms, 12 k-points, spin-polarised): 14 to 23 s each on 4 vCPUs (AMD EPYC), summing to 1.8 min.", "PBEsol+U search for the lowest filling of the orbitals (22 atoms, 12 k-points, spin-polarised, light settings): 77 s on 4 vCPUs (AMD EPYC).", "HSE06 single point with band energies (22 atoms, 48 k-points, bands at 9 k-points, spin-polarised): 6.6 min on 32 vCPUs (AMD EPYC).", "Together these used 5.4 vCPU-hours."]}}